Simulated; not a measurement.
{"formula": "Cd3(CO3)(SeO3)(OH)2", "space_group": "Pnma", "property": "orbital make-up of the electronic states", "method": {"name": "r²SCAN+rVV10, with Löwdin's projections of the states", "program": "our DFT code", "known_error": "In our tests on 61 crystals, our DFT code and VASP agreed within 0.05 eV on a centre and 1 point on a share nine times in ten, but another choice of orbitals often changes a share by 10 to 60% of itself, and typically moves a centre by 0.1 eV, or by 0.3 for an early metal's d and 0.7 for a metal's p."}, "notes": ["Our DFT code projects the states on free atoms' orbitals, made orthogonal by Löwdin's method, and our own script averages over energy, so counts and shares are approximate.", "A shell's centre is the mean energy of the middle 80% of its filled states, over all its element's atoms, and its marks are the means around their 10% and 90% points. Its count includes its share of the bonds, so a formally empty shell has one too.", "What a shell has below the lowest energy that is counted, as in the 2s bands of N, O and F, is left out, so its count can be short.", "In our tests against measurement (in arXiv:1505.05245 and arXiv:2007.11150), r²SCAN put the d states of Zn and Cd 1.6 to 3.2 eV too high.", "Energies are from the valence-band top, and states are counted down to −12 eV, or −17 for Cd 4d. A shell may have gaps between its marks, so its centre is a mean and needn't be a level. Weight in a distant band can pull a mark far out, and the centre too.", "The shares of the highest filled and the lowest empty state are means over any states that are degenerate with them. Those within 0.3 eV can differ, since a flatter band nearby can outweigh that state.", "These states are calculated without spin–orbit coupling, which would split Se 4p.", "The remaining notes are on the crystal's structure and ground state.", "The gap in r²SCAN+rVV10 is typically 20 to 30% too narrow, by our tests."], "caution": "Some of these results are doubtful; see the notes after them.", "structure": {"cell": {"a": 6.519, "b": 10.455, "c": 10.305}, "sites": [["Cd", "4c", 0.2547, 0.25, 0.1237], ["Cd", "8d", 0.0288, 0.5456, 0.3323], ["H", "8d", 0.1391, 0.0087, 0.0927], ["C", "4c", 0.1253, 0.25, 0.8518], ["Se", "4c", 0.2498, 0.25, 0.4751], ["O", "4c", 0.0468, 0.25, 0.7367], ["O", "4c", 0.3828, 0.25, 0.3346], ["O", "8d", 0.0738, 0.1293, 0.4594], ["O", "8d", 0.1622, 0.1435, 0.9095], ["O", "8d", 0.2078, 0.0362, 0.1709]], "relaxed_in": "r²SCAN+rVV10", "starting_structure": "a measured one from the Crystallography Open Database"}, "values": {"filled_shells": {"Cd 4d": {"electrons_per_atom": 10.0, "centre_eV": -6.06, "lower_mark_eV": -6.9, "upper_mark_eV": -4.2}, "H 1s": {"electrons_per_atom": 0.3, "centre_eV": -5.45, "lower_mark_eV": -7.1, "upper_mark_eV": -3.5}, "C 2p": {"electrons_per_atom": 1.4, "centre_eV": -6.06, "lower_mark_eV": -7.3, "upper_mark_eV": -4.5}, "Se 4p": {"electrons_per_atom": 2.1, "centre_eV": -4.74, "lower_mark_eV": -7.1, "upper_mark_eV": -1.1}, "O 2p": {"electrons_per_atom": 5.0, "centre_eV": -2.95, "lower_mark_eV": -6.9, "upper_mark_eV": -0.5}}, "shares_within_0.3_eV_of_the_valence_band_top_percent": {"O 2p": 87, "Cd 4d": 6, "Se 4p": 3, "the rest": 4}, "shares_within_0.3_eV_of_the_conduction_band_bottom_percent": {"O 2p": 10, "Se 4p": 8, "H 1s": 6, "C 2p": 1, "the rest": 76}, "shares_of_the_highest_filled_state_percent": {"O 2p": 93, "Cd 4d": 6, "the rest": 1}, "shares_of_the_lowest_empty_state_percent": {"Se 4p": 8, "O 2p": 7, "H 1s": 6, "the rest": 79}}, "ground_state": {"method": "r²SCAN+rVV10", "program": "our DFT code", "energy_above_hull_meV_per_atom": 0, "magnetic_order": "none"}, "notes_on_the_results": {"notes": ["The rest of the states lies in shells that aren't named, such as most elements' outer s, or in no orbital, as between the atoms. At the conduction-band bottom it is so large that the named shells are a poor description. Most metals' empty p shells aren't projected on, so their neighbours' counts and shares take in part of that weight."]}, "run_times": {"this_property": ["Our DFT code, r²SCAN+rVV10 single point with density of states (60 atoms, 36 k-points, 324-point k-mesh for the density of states): 2.1 min on 16 vCPUs (AMD EPYC)."]}}